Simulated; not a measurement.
{"formula": "Sr2Bi2O5", "space_group": "P2_1/c", "property": "dielectric response", "method": {"name": "r²SCAN perturbation theory, at 0 K", "program": "dft", "known_error": "In our tests of r²SCAN on salts of Pb or Bi, without spin–orbit coupling, the static permittivity was typically 17% from the measured one and up to 68% (12 crystals), and no electronic permittivity under 10 was compared with a measurement."}, "notes": ["The indices and the reflectance, at normal incidence, hold well below the gap and above the vibrations, and the polarisability is by Clausius and Mossotti's relation. A single permittivity is a mean over directions, and the single index and the reflectance follow from the mean electronic permittivity. The principal indices are listed lowest first, and the birefringence is their spread.", "Tensors have x along a and y in the plane of a and b, and a Born tensor is that of the atom at its site's listed position, with a row for each direction of the field. An element's sites are numbered in the structure's order.", "The listed frequencies are harmonic, at Γ and transverse, with each degenerate set given once. Stability away from Γ wasn't calculated.", "The remaining notes are on the crystal's structure and ground state.", "With spin–orbit coupling a gap in r²SCAN is usually too narrow, so it needn't be nearer the real one than the gap without."], "caution": "Some of these results are doubtful; see the notes after them.", "structure": {"cell": {"a": 7.175, "b": 7.034, "c": 6.306, "beta": 103.94}, "sites": [["Sr", "4e", 0.3773, 0.0754, 0.2117], ["Bi", "4e", 0.1217, 0.6197, 0.2318], ["O", "2a", 0, 0, 0], ["O", "4e", 0.3064, 0.7007, 0.9542], ["O", "4e", 0.3214, 0.097, 0.7995]], "relaxed_in": "r²SCAN", "starting_structure": "a guess, made by putting other elements into another crystal's structure, and relaxing or resizing it with learned potentials"}, "values": {"static_permittivity": 26.3, "electronic_permittivity": 4.69, "ionic_permittivity": 21.6, "refractive_index": 2.17, "principal_refractive_indices": [2.045, 2.13, 2.312], "birefringence": 0.267, "reflectance_below_the_gap": 0.136, "electronic_polarisability_Å3_per_formula_unit": 20.3, "static_permittivity_tensor": [[27.8, 0, -13.1], [0, 23.4, 0], [-13.1, 0, 27.6]], "electronic_permittivity_tensor": [[4.33, 0, -0.39], [0, 4.54, 0], [-0.39, 0, 5.19]], "born_charges_e": [{"site": "Sr", "mean": 2.61, "tensor": [[2.93, 0.01, 0.12], [0.12, 2.53, 0.23], [0.12, 0.01, 2.38]]}, {"site": "Bi", "mean": 3.55, "tensor": [[2.94, 0.07, -0.89], [0.71, 3.56, -0.74], [-1.02, -0.46, 4.16]]}, {"site": "O1", "mean": -2.77, "tensor": [[-2.46, 0.93, 1.4], [0.86, -2.38, -0.7], [1.23, -0.76, -3.46]]}, {"site": "O2", "mean": -2.54, "tensor": [[-2.24, 0.15, 0.27], [0.24, -2.32, 0.87], [0.27, 0.75, -3.07]]}, {"site": "O3", "mean": -2.24, "tensor": [[-2.4, -0.66, -0.2], [-0.62, -2.58, -0.26], [0.02, 0.09, -1.74]]}], "infrared_active_frequencies_cm-1": [53, 77, 78, 91, 97, 112, 115, 138, 157, 164, 177, 182, 182, 194, 200, 240, 271, 303, 313, 343, 357, 424, 460, 491, 511, 586, 595], "permittivity_that_each_adds": [0.09, 2.38, 0.87, 2.97, 1.64, 1.52, 0.29, 0.4, 1.39, 0.06, 0.33, 2.98, 0.32, 3.54, 0.54, 0.11, 0.0, 0.55, 0.13, 0.19, 0.16, 0.1, 0.27, 0.3, 0.22, 0.13, 0.09], "other_optical_frequencies_cm-1": [60, 75, 84, 86, 92, 122, 124, 130, 145, 150, 161, 176, 215, 219, 250, 287, 299, 310, 347, 372, 482, 502, 590, 607], "highest_polar_longitudinal_frequency_cm-1": 640}, "ground_state": {"method": "r²SCAN", "program": "dft", "energy_above_hull_meV_per_atom": 16, "magnetic_order": "none"}, "notes_on_the_results": {"notes": ["The k-mesh may be coarse for the vibrations. It wasn't refined further, since a small error in their forces would change the static permittivity by under 4%.", "Of the 21.6 that the ions add to the mean permittivity, 3.54 comes from the vibration at 194 cm⁻¹ (kinetic energy 78% O, 12% Sr and 10% Bi), 2.98 from that at 182 cm⁻¹ (95% O) and 2.97 from that at 91 cm⁻¹ (57% Sr, 25% Bi and 18% O). The lowest vibration that adds 0.1 or more is at 77 cm⁻¹ (68% Bi, 20% Sr and 12% O), and adds 2.38. The polar vibrations' mean frequency, weighted by what each adds and taken over inverse squares, is 118 cm⁻¹.", "The lowest optical vibration's kinetic energy is 63% Bi and 29% Sr, and the highest one's 95% O.", "The structure's symmetry forbids piezoelectricity.", "The remaining notes are on the crystal's structure and ground state.", "The crystal lies 16 meV per atom above another structure of this formula, one from the Materials Project in space group Pnma.", "Without spin–orbit coupling, a wide gap in r²SCAN of an oxide of Bi is typically within about 10% of the measured edge of absorption."]}, "run_times": {"this_property": ["r²SCAN DFPT Γ-point phonons, permittivity and Born charges with their ground state (18 atoms, 60 k-points, further k-points of its own for the field's response): 86 s on 16 vCPUs (Intel Xeon)."]}}